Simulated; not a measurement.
{"formula": "AcAgCr2O8", "space_group": "P-3m1", "property": "spin–orbit splittings at the band edges", "method": {"name": "r²SCAN with spin–orbit coupling", "program": "dft", "known_error": "In our tests on 11 semiconductors with no atom heavier than tellurium, r²SCAN's split-off energies were typically 5% under the measured ones (in Carrier and Wei, arXiv:cond-mat/0403409), while its gaps are usually too narrow, and its spin splittings have had only one test against measurement (Sakano et al., arXiv:1205.3005)."}, "notes": ["The bands, and so the gap, were made self-consistent with spin–orbit coupling, with no atom moved.", "The crystal has an inversion, which with time reversal keeps every level twofold, so no band's spins are split.", "The remaining notes are on the crystal's structure and ground state.", "The gap in r²SCAN is typically 20 to 30% too narrow, by our tests."], "caution": "Some of these results are doubtful; see the notes after them.", "values": {"r²SCAN_gap_without_the_coupling_eV": 1.94, "r²SCAN_gap_with_the_coupling_eV": 1.86, "valence_top_at": "Γ", "conduction_bottom_at": "L", "valence_spin_splitting_meV": 0, "valence_spin_splitting_coefficient_α_eV_Å": 0, "conduction_spin_splitting_meV": 0, "conduction_spin_splitting_coefficient_α_eV_Å": 0}, "structure": {"cell": {"a": 5.538, "c": 7.443}, "sites": [["Ag", "1a", 0, 0, 0], ["Cr", "2d", "1/3", "2/3", 0.2972], ["Ac", "1b", 0, 0, 0.5], ["O", "2d", "1/3", "2/3", 0.517], ["O", "6i", 0.1699, 0.8301, 0.2307]], "relaxed_in": "r²SCAN", "starting_structure": "a calculated one from the Alexandria database"}, "ground_state": {"method": "r²SCAN", "program": "dft", "energy_above_hull_meV_per_atom": 14, "magnetic_order": "none"}, "notes_on_the_results": {"notes": ["Without the coupling, the conduction edge at L has three levels within 225 meV. With it, the second pair of levels there lies 218 meV higher than the first, and the third 225 meV higher. The closest fit to one threefold level has a split-off energy of 6.0 meV. That doesn't count as a value, since they may be unrelated f levels of Ac.", "Without the coupling, the valence edge isn't a threefold level that lies clear of the other bands, so it gets no split-off energy."]}, "run_times": {"this_property": ["r²SCAN+SOC single point with band energies (12 atoms, 48 k-points, with a search for the band edges over many further k-points): 61 s on 16 vCPUs (AMD EPYC)."]}}